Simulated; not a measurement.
{"formula": "Zn2(O2)(SeO4)2", "space_group": "P2_1/c", "property": "band gap and magnetic moments under pressure", "method": {"name": "r²SCAN, from cells of slightly less and more volume with the shape and atoms relaxed, at 0 K", "program": "dft", "known_error": "In our tests of r²SCAN on nine mostly stiff crystals without moments, the gap's dE/d ln V was on average 1.0 eV from the measured one and its dE/dP 7 meV per GPa, though a soft crystal's error per GPa can be many times that, and those tests say nothing of a magnet's slopes."}, "notes": ["The remaining notes are on the crystal's structure and ground state.", "Where the moments lie on non-metals, the gap in r²SCAN can be far narrower than a hybrid functional's.", "r²SCAN can choose the wrong magnetic order, or give one to a crystal that really has none."], "caution": "Some of these results are doubtful; see the notes after them.", "structure": {"cell": {"a": 5.469, "b": 8.706, "c": 10.029, "beta": 121.5}, "sites": [["Zn", "4e", 0.1134, 0.2368, 0.0828], ["Se", "4e", 0.2455, 0.5993, 0.2621], ["O", "4e", 0.0111, 0.5931, 0.3177], ["O", "4e", 0.1716, 0.7407, 0.1372], ["O", "4e", 0.2397, 0.0651, 0.6828], ["O", "4e", 0.4317, 0.1311, 0.0861], ["O", "4e", 0.4766, 0.5676, -0.0004]], "relaxed_in": "r²SCAN", "starting_structure": "a calculated one from the Alexandria database"}, "values": {"gap_slope_with_pressure_meV_per_GPa": -23.9, "gap_slope_with_log_volume_eV": 0.49, "least_direct_gap_slope_with_log_volume_eV": -0.36, "log_moment_slope_with_log_volume": 0.0, "hydrostatic_bulk_modulus_GPa": 20.5}, "ground_state": {"method": "r²SCAN", "program": "dft", "energy_above_hull_meV_per_atom": 46, "band_gap_eV": 3.08, "magnetic_order": "ferromagnetic", "kind_of_order_is_decided_in_this_method": false}, "notes_on_the_results": {"notes": ["With 2% less and more volume (steps of 0.02 in ln V), and the shape and atoms relaxed, in the same magnetic order, the pressure changes by +0.46 and −0.36 GPa, which is a bulk modulus of 20.5 GPa. Each 1% of volume changes a by 0.23%, b by 0.24% and c by 0.68%, and the angles too.", "The r²SCAN gap changes by −11 meV when squeezed and by +9 meV when stretched, so dE/d ln V is 0.49 eV and dE/dP is −23.9 meV per GPa.", "The least direct gap changes by +8 meV when squeezed and by −7 meV when stretched, so its dE/d ln V is −0.36 eV and its dE/dP is 17.6 meV per GPa.", "The integral of the spin density's size, which is 0.15 μB per atom, changes by +0.01% when squeezed and by 0.00% when stretched, so d ln m/d ln V is 0.00. The net moment doesn't change.", "A slope of under 1 eV in the volume is within the method's error, so even its sign is unsure.", "The remaining notes are on the crystal's structure and ground state.", "The magnetic order is undecided, since the lowest states are too close to rank with confidence."]}, "run_times": {"this_property": ["r²SCAN relaxation in a fixed cell, 9 runs (28 atoms, 90 k-points, spin-polarised): from 28 s (4 steps) to 3.9 min (7 steps) on 16 vCPUs, summing to 11 min.", "r²SCAN single point with band energies, 3 runs (28 atoms, 90 k-points, spin-polarised): from 32 s to 55 s (both of those: bands at 57 k-points) on 16 vCPUs, summing to 2.0 min.", "Together these used 3.6 vCPU-hours."]}}